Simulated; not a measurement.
{"formula": "K2Zn(CN)4", "space_group": "Fd-3m", "property": "formation and cohesive energy", "units": {"formation energy": "eV per atom", "cohesive energy": "eV per atom"}, "notes": ["These energies are for 0 K, without zero-point motion, and without spin–orbit coupling unless their method names it.", "The starting structure is a calculated one from the Materials Project, with 22 atoms in the primitive cell.", "A method without structure_from relaxed the crystal itself. Its time sums all of its runs on this crystal, with any search of magnetic orders. A method with structure_from starts from that ground state, whose runs its time leaves out, and so does one with relaxed_again_from, which then relaxes the crystal by its own method. Runs on elements and free atoms, which many crystals share, are mostly left out too. Machines differ, so like runs' times can differ severalfold. K-points are counted before symmetry."], "calculated": {"the local density approximation": [{"method": "LDA", "program": "our DFT code", "notes": ["Its PAW files were made for PBE, and in tests two programs' LDA formation energies typically differed by 0.01 eV per atom, and by 0.02 in oxides."], "values": {"formation energy": -0.103}, "vCPU_hours": 0.087, "longest_run": "Our DFT code, LDA single point with band energies (22 atoms, 3×3×3 k-mesh, bands at 18 k-points): 19 s on 4 vCPUs (Intel Xeon)"}], "GGAs": [{"method": "BLYP", "program": "our DFT code", "values": {"formation energy": -0.263}, "vCPU_hours": 0.1, "longest_run": "Our DFT code, BLYP single point with band energies (22 atoms, 16 k-points, bands at 22 k-points): 25 s on 4 vCPUs (Intel Xeon)"}, {"method": "PBE", "program": "our DFT code", "values": {"formation energy": -0.137}, "vCPU_hours": 0.088, "longest_run": "Our DFT code, PBE single point with band energies (22 atoms, 3×3×3 k-mesh, bands at 22 k-points): 25 s on 4 vCPUs (Intel Xeon)"}, {"method": "PBEsol", "program": "our DFT code", "values": {"formation energy": -0.079}, "vCPU_hours": 0.11, "longest_run": "Our DFT code, PBEsol single point with band energies (22 atoms, 3×3×3 k-mesh, bands at 22 k-points): 25 s on 4 vCPUs (Intel Xeon)"}, {"method": "revPBE", "program": "our DFT code", "values": {"formation energy": -0.143}, "vCPU_hours": 0.063, "longest_run": "Our DFT code, revPBE single point with band energies (22 atoms, 16 k-points, bands at 22 k-points): 18 s on 4 vCPUs (AMD EPYC)"}, {"method": "RPBE", "program": "our DFT code", "values": {"formation energy": -0.16}, "vCPU_hours": 0.1, "longest_run": "Our DFT code, RPBE single point with band energies (22 atoms, 16 k-points, bands at 22 k-points): 23 s on 4 vCPUs (AMD EPYC)"}], "GGAs with dispersion forces": [{"method": "BEEF-vdW", "program": "VASP 6.6.1", "values": {"formation energy": -0.226}}, {"method": "optB86b-vdW", "program": "VASP 6.6.1", "values": {"formation energy": -0.173}}, {"method": "optB88-vdW", "program": "VASP 6.6.1", "values": {"formation energy": -0.226}}, {"method": "PBE+D3", "program": "our DFT code", "values": {"formation energy": -0.125}, "vCPU_hours": 0.087, "longest_run": "Our DFT code, PBE+D3 single point (22 atoms, 3×3×3 k-mesh, spin-polarised): 18 s on 4 vCPUs (Intel Xeon)"}, {"method": "rev-vdW-DF2", "program": "VASP 6.6.1", "values": {"formation energy": -0.164}}, {"method": "revPBE+D3", "program": "our DFT code", "values": {"formation energy": -0.112}, "vCPU_hours": 0.091, "longest_run": "Our DFT code, revPBE+D3 single point with band energies (22 atoms, 3×3×3 k-mesh, bands at 17 k-points): 23 s on 4 vCPUs (Intel Xeon)"}, {"method": "rVV10", "program": "VASP 6.6.1", "values": {"formation energy": -0.195}}, {"method": "vdW-DF-cx", "program": "VASP 6.6.1", "values": {"formation energy": -0.142}}, {"method": "vdW-DF2", "program": "VASP 6.6.1", "values": {"formation energy": -0.345}}, {"method": "vdW-DF3-opt2", "program": "VASP 6.6.1", "values": {"formation energy": -0.164}}], "meta-GGAs": [{"method": "LAK", "program": "VASP 6.6.1", "values": {"formation energy": -0.235}}, {"method": "MS2", "program": "VASP 6.6.1", "values": {"formation energy": -0.118}}, {"method": "revTPSS", "program": "VASP 6.6.1", "notes": ["In our tests this functional took one or more elements, which it isn't run on, to energies that seem too low by over 0.1 eV per atom. A compound could do the same."], "values": {"formation energy": -0.147}}, {"method": "r²SCAN", "program": "our DFT code", "values": {"formation energy": -0.205, "cohesive energy": 5.0}, "vCPU_hours": 0.11, "longest_run": "Our DFT code, r²SCAN single point with band energies (22 atoms, 3×3×3 k-mesh, bands at 18 k-points): 25 s on 4 vCPUs (Intel Xeon)"}, {"method": "r²SCAN", "program": "VASP 6.6.1", "values": {"formation energy": -0.203, "cohesive energy": 5.0}}, {"method": "r²SCAN+D3", "program": "our DFT code", "values": {"formation energy": -0.2}, "vCPU_hours": 0.11, "longest_run": "Our DFT code, r²SCAN+D3 single point with band energies (22 atoms, 3×3×3 k-mesh, bands at 18 k-points): 25 s on 4 vCPUs (Intel Xeon)"}, {"method": "r²SCAN+D4", "program": "our DFT code", "values": {"formation energy": -0.2}, "vCPU_hours": 0.12, "longest_run": "Our DFT code, r²SCAN+D4 single point with band energies (22 atoms, 3×3×3 k-mesh, bands at 18 k-points): 25 s on 4 vCPUs (Intel Xeon)"}, {"method": "r²SCAN+rVV10", "program": "our DFT code", "values": {"formation energy": -0.195, "cohesive energy": 5.06}, "vCPU_hours": 0.2, "longest_run": "Our DFT code, r²SCAN+rVV10 single point (22 atoms, 3×3×3 k-mesh, spin-polarised): 20 s on 4 vCPUs (Intel Xeon)"}, {"method": "SCAN", "program": "VASP 6.6.1", "values": {"formation energy": -0.195}}], "hybrid functionals": [{"method": "B3LYP", "program": "our DFT code", "values": {"formation energy": -0.273}, "vCPU_hours": 0.43, "longest_run": "Our DFT code, B3LYP single point with band energies (22 atoms, 16 k-points, bands at 1 k-point): 41 s on 16 vCPUs (Intel Xeon)"}, {"method": "HSE06", "program": "our DFT code", "values": {"formation energy": -0.14}, "vCPU_hours": 0.3, "longest_run": "Our DFT code, HSE06 relaxation (22 atoms, 2×2×2 k-mesh, 5 steps): 25 s on 16 vCPUs (AMD EPYC)"}, {"method": "HSE06+D3", "program": "our DFT code", "values": {"formation energy": -0.13}, "vCPU_hours": 0.38, "longest_run": "Our DFT code, HSE06+D3 relaxation (22 atoms, 2×2×2 k-mesh, 5 steps): 36 s on 16 vCPUs (Intel Xeon)"}, {"method": "HSEsol", "program": "our DFT code", "values": {"formation energy": -0.105}, "vCPU_hours": 0.55, "longest_run": "Our DFT code, HSEsol relaxation (22 atoms, 2×2×2 k-mesh, 3 steps): 68 s on 16 vCPUs (AMD EPYC)"}, {"method": "PBE0", "program": "our DFT code", "values": {"formation energy": -0.148}, "vCPU_hours": 0.29, "longest_run": "Our DFT code, r²SCAN single point with band energies (22 atoms, 3×3×3 k-mesh, bands at 18 k-points): 24 s on 4 vCPUs (Intel Xeon)"}, {"method": "r²SCAN0", "program": "our DFT code", "values": {"formation energy": -0.203}, "vCPU_hours": 0.32, "longest_run": "Our DFT code, r²SCAN single point with band energies (22 atoms, 3×3×3 k-mesh, bands at 18 k-points): 32 s on 4 vCPUs (AMD EPYC)"}, {"method": "r²SCANh", "program": "our DFT code", "values": {"formation energy": -0.204}, "vCPU_hours": 0.26, "longest_run": "Our DFT code, r²SCAN single point with band energies (22 atoms, 3×3×3 k-mesh, bands at 18 k-points): 22 s on 4 vCPUs (Intel Xeon)"}]}, "without_a_value": [{"methods": ["AM05 in VASP"], "why": "It ran, and gave no value of this that we count. Its report says: Elemental C couldn't be calculated in AM05, so there is no formation energy."}, {"methods": ["OFR2 in VASP"], "why": "Our set-up doesn't run it."}]}